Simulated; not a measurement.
{"formula": "ScZr2TaO", "space_group": "P4/mmm", "property": "optical response and colour of a metal", "method": {"name": "r²SCAN", "program": "dft", "known_error": "In our tests on 21 metals, its reflectance near 633 nm missed the measured one by 4 percentage points in the median, but by 19 to 28 in copper, TiN and AuAl₂, and in an earlier test by 38 in VN."}, "notes": ["The spectrum is that of independent particles, without local fields or spin–orbit coupling. The free electrons' damping isn't calculated, but taken as 0.1 eV. The transitions between bands are smeared by 0.1 eV, and their lifetimes, which would smooth peaks and dips, are left out.", "A reflectance is a flat surface's at normal incidence, and the colour is that of its mirror reflection in daylight. They and ε are means over polarisations. The film is free-standing and has that mean ε, and the sunlight is AM1.5G. The sphere is far smaller than the wavelength, and a value for a range is a mean over photon energy.", "The lowest plasmon is taken as the first energy at which ε₁ rises through zero with an ε₂ under 2, or under 5 if that zero is sharp. The strongest peak of energy loss can lie far higher. Over 8 eV ε₁ often grazes zero, so the plasmon can be many eV wide, and another zero could have counted. Its energy hasn't been tested against measurement."], "values": {"unscreened_plasma_energy_of_free_electrons_eV": 4.46, "polarisation_of_plasmon_and_onset": "none, as they are those of the mean ε", "lowest_plasmon_eV": 8.78, "interband_onset_eV": null, "reflectance_percent": {"450 nm": 56, "550 nm": 59, "633 nm": 59, "650 nm": 59}, "permittivity_at_633_nm": {"ε1": -3.0, "ε2": 24}, "interband_ε2": {"0.5 eV": 50, "0.75 eV": 36, "1 eV": 34, "1.25 eV": 32, "1.5 eV": 29, "2 eV": 24, "3 eV": 12, "5 eV": 8.7}, "plasmonic_quality_−ε1/ε2_at_633_nm": 0.13, "colour_CIELAB": {"L*": 81, "a*": -1, "b*": 2, "C*": 3}, "sunlight_absorbed_by_an_opaque_piece_percent": 39, "daylight_through_a_10_nm_film_percent": 20, "width_of_hyperbolic_range_eV": 0.0, "absorption_of_a_small_sphere_in_water_um2_per_um3": {"400 to 700 nm": 16, "700 to 1350 nm": 4.6}, "mean_interband_ε2_from_800_to_2500_nm": 35}, "structure": {"cell": {"a": 4.548, "c": 4.262}, "sites": [["Sc", "1a", 0, 0, 0], ["Zr", "2e", 0, 0.5, 0.5], ["Ta", "1c", 0.5, 0.5, 0], ["O", "1b", 0, 0, 0.5]], "relaxed_in": "r²SCAN", "starting_structure": "a calculated one from the Alexandria database"}, "ground_state": {"method": "r²SCAN", "program": "dft", "energy_above_hull_meV_per_atom": 132, "magnetic_order": "none"}, "notes_on_the_results": {"notes": ["The free electrons' plasma energy is 4.46 eV (4.5 across c and 4.4 along c). The mean ε₁ first rises through zero at 0.99 eV, but with an ε₂ of 36 that is too damped to count as a plasmon. The lowest zero that is sharp, or has little loss, is the plasmon at 8.78 eV.", "Up to 8 eV, the mean ε₂ of the transitions between bands has local peaks of 53 at 0.4 eV and 11 at 4.8 eV. It is already over 1 at 0.3 eV, the lowest energy that is looked at, so no onset is given. A clear window, in which it stays under 1 just above the plasmon, is looked for only where the plasmon lies under 5 eV.", "At 633 nm, depending on the polarisation, it reflects 61% across c and 56% along c, a contrast of 4 points by the unrounded values.", "Between 0.5 and 5 eV, a small sphere of it in water absorbs with its most prominent peak at 4.32 eV, where its cross-section for each volume is 57 μm² per μm³ and ε is −1.4 + 6.5i for the polarisation that absorbs most. The sphere's plasmon needs ε₁ near −3.5 and a small ε₂.", "From 1.16 eV to 1.77 eV, ε₁ is negative for one polarisation and positive for another, and that is the widest of several such stretches. But to count as hyperbolic it has to be larger in size than ε₂ in both, and no such range is 0.05 eV wide. Within that stretch it comes nearest at 1.48 eV, where ε is −4.0 + 30i across c and 4.3 + 30i along c."]}, "run_times": {"this_property": ["r²SCAN single point with independent-particle optics (5 atoms, 640 k-points, 320-point k-mesh for the optics, 75 bands, k·p interpolation between the k-points): 86 s on 4 vCPUs (Intel Xeon)."]}}